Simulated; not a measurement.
{"formula": "CsKIn2I8", "space_group": "R-3", "property": "orbital make-up of the electronic states", "method": {"name": "r²SCAN+rVV10, with Löwdin's projections of the states", "program": "our DFT code", "known_error": "In our tests on 61 crystals, our DFT code and VASP agreed within 0.05 eV on a centre and 1 point on a share nine times in ten, but another choice of orbitals often changes a share by 10 to 60% of itself, and typically moves a centre by 0.1 eV, or by 0.3 for an early metal's d and 0.7 for a metal's p."}, "notes": ["Our DFT code projects the states on free atoms' orbitals, made orthogonal by Löwdin's method, and our own script averages over energy, so counts and shares are approximate.", "A shell's centre is the mean energy of the middle 80% of its filled states, over all its element's atoms, and its marks are the means around their 10% and 90% points. Its count includes its share of the bonds, so a formally empty shell has one too.", "Energies are from the valence-band top, and states are counted down to −17 eV. A shell may have gaps between its marks, so its centre is a mean and needn't be a level. Weight in a distant band can pull a mark far out, and the centre too.", "The shares of the highest filled and the lowest empty state are means over any states that are degenerate with them. Those within 0.3 eV can differ, since a flatter band nearby can outweigh that state.", "The rest of the states lies in shells that aren't named, such as most elements' outer s, or in no orbital, as between the atoms. Most metals' empty p shells aren't projected on, so their neighbours' counts and shares take in part of that weight.", "The empty d shell of Cs isn't projected on, so the other atoms' shares take in part of that weight.", "These states are calculated without spin–orbit coupling, which would split Cs 5p, I 5p and In 5p.", "The remaining notes are on the crystal's structure and ground state.", "The gap of a halide in r²SCAN+rVV10 is typically 25 to 35% too narrow, by our tests.", "With spin–orbit coupling a gap in r²SCAN+rVV10 is usually too narrow, so it needn't be nearer the real one than the gap without."], "structure": {"cell": {"a": 7.728, "c": 32.198}, "sites": [["Cs", "3a", 0, 0, 0], ["K", "3b", 0, 0, 0.5], ["In", "6c", 0, 0, 0.2554], ["I", "6c", 0, 0, 0.3399], ["I", "18f", 0.0235, 0.3817, 0.5614]], "relaxed_in": "r²SCAN+rVV10", "starting_structure": "a calculated one from the Alexandria database"}, "values": {"filled_shells": {"Cs 5p": {"electrons_per_atom": 6.0, "centre_eV": -7.3, "lower_mark_eV": -7.3, "upper_mark_eV": -7.3}, "K 3p": {"electrons_per_atom": 6.0, "centre_eV": -12.74, "lower_mark_eV": -12.8, "upper_mark_eV": -12.6}, "In 5s": {"electrons_per_atom": 1.0, "centre_eV": -5.53, "lower_mark_eV": -11.8, "upper_mark_eV": -4.5}, "In 5p": {"electrons_per_atom": 1.6, "centre_eV": null, "lower_mark_eV": null, "upper_mark_eV": -1.4}, "I 5p": {"electrons_per_atom": 5.3, "centre_eV": -1.1, "lower_mark_eV": -2.7, "upper_mark_eV": -0.2}}, "shares_within_0.3_eV_of_the_valence_band_top_percent": {"I 5p": 98, "the rest": 1}, "shares_within_0.3_eV_of_the_conduction_band_bottom_percent": {"I 5p": 47, "In 5s": 42, "the rest": 11}, "shares_of_the_highest_filled_state_percent": {"I 5p": 99, "the rest": 1}, "shares_of_the_lowest_empty_state_percent": {"In 5s": 38, "I 5p": 37, "the rest": 25}}, "ground_state": {"method": "r²SCAN+rVV10", "program": "our DFT code", "energy_above_hull_meV_per_atom": 13, "magnetic_order": "none"}, "notes_on_the_results": {"notes": ["Part of In 5p lies far down, among the s bands, which pull its lower mark down to −11.3 eV, and can pull its centre too, which comes out at −4.48 eV, so neither is given as a value.", "The highest energy at which Cs 5p holds most of the states is −7.27 eV, and the next band begins 2.55 eV above that. The highest energy at which K 3p holds most of the states is −12.67 eV, and the next band begins 0.65 eV above that."]}, "run_times": {"this_property": ["Our DFT code, r²SCAN+rVV10 single point with density of states (12 atoms, 4×4×4 k-mesh, 9×9×9 k-mesh for the density of states): 56 s on 16 vCPUs (Intel Xeon)."]}}